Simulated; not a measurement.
{"formula": "MgCd2ZnSe4", "space_group": "I-4", "property": "point defect", "of": {"defect": "Zn on Mg's site"}, "method": {"name": "r²SCAN+rVV10 supercell at one k-point, searched from several starting structures in PBEsol, corrected for its size, and set against HSE06's band edges", "program": "VASP 6.6.1, with our DFT code for the band edges and the permittivity, and pydefect 0.10.1 for the correction", "known_error": "This sort of defect wasn't checked systematically, but donors' levels deeper than 0.1 eV were 0.4 eV from measured ones on average, and anion vacancies' 0.6 eV; formation energies were 0.5 eV off for Schottky and Frenkel pairs, nearly all in halides, and a like calculation of neutral oxygen vacancies was 0.8 eV off."}, "notes": ["Charges from +2 to −2 were calculated, in a supercell of 48 atoms whose images lie 11.1 Å apart. There, at one mean-value k-point, away from Γ, VASP relaxed 15 defect structures with PBEsol, and then, with r²SCAN+rVV10, the best at each charge that the defect held. A relaxation stops, often at its first step in the second functional, once it is predicted to gain under 4 meV more in the first or 8 meV in the second, and that gain is counted. One that runs out of steps may have up to 50 meV left. The size correction (after Kumagai and Oba) uses a static permittivity of 8.8.", "An electron that might trap itself beside it wasn't sought. Only the nearest neighbours are listed, so longer bonds may be left out.", "The remaining notes are on the crystal's structure and ground state.", "The gap in r²SCAN+rVV10 is typically 20 to 30% too narrow, by our tests."], "structure": {"cell": {"a": 5.946, "c": 11.843}, "sites": [["Mg", "2a", 0, 0, 0], ["Cd", "2b", 0, 0, 0.5], ["Cd", "2c", 0, 0.5, 0.25], ["Zn", "2d", 0, 0.5, 0.75], ["Se", "8g", 0.2299, 0.2579, 0.8716]], "relaxed_in": "r²SCAN+rVV10", "starting_structure": "a calculated one from the Open Quantum Materials Database"}, "values": {"host_band_gap_eV": 2.23, "stable_charges": [0], "transition_levels": [], "formation_energy_with_fermi_level_at_valence_band_top_eV": {"+2": 0.69, "0": -0.01}, "formation_energy_with_fermi_level_in_mid_gap_eV": -0.01, "growth_for_these_energies": {"favours_the_defect": "most", "chemical_potentials_from_elements_at_0_K_eV": {"Zn": -0.2, "Mg": -1.49}, "in_equilibrium_with": ["the phases into which the crystal would decompose, in its place", "solid CdSe from the Materials Project", "solid ZnSe from the Materials Project"]}}, "ground_state": {"method": "r²SCAN+rVV10", "program": "our DFT code", "energy_above_hull_meV_per_atom": 12, "magnetic_order": "none"}, "notes_on_the_results": {"notes": ["Aligned by the mean electrostatic potential, HSE06's valence-band top lies 0.30 eV below r²SCAN+rVV10's, and its conduction-band bottom 0.21 eV above r²SCAN+rVV10's, whose gap is 1.72 eV with the supercell's settings. Unless it is said below, a deep level stays put while those edges move, so its depth changes by that edge's shift.", "The defect is neutral at every Fermi level, with no level in the gap. No positive state was found to be stable in the gap (though the crossing (+2/0) lies only 0.35 eV inside the valence band).", "At a charge of 0, it has 4 Se at 2.45 Å, where Mg had 4 Se at 2.56 Å.", "At a charge of +2 it or the atoms near it can rearrange, but the best such structure that was found misses being stable by 0.71 eV where it comes nearest: it has 4 Se at 2.35 to 2.56 Å, where Mg had 4 Se at 2.56 Å, and lies 0.5 Å off the site, and one Se atom has moved 1.1 Å off its site.", "These energies put the crystal 12 meV per atom above its competing phases of other formulas, which is within the functional's error, so it is taken as level with them, which narrows the chemical potentials' range or fixes them.", "When neutral it costs about nothing, so it mixes freely with the host."]}, "run_times": {"this_property": ["Our DFT code, r²SCAN single point, 2 runs (8 atoms): 6 s (4×4×4 k-mesh) and 14 s (200 k-points) on 4 vCPUs.", "Our DFT code, r²SCAN single point with band energies, 3 runs (8 atoms): from 11 s (4×4×4 k-mesh, bands at 62 k-points) to 14 s (5×5×5 k-mesh, bands at 4 k-points) on 4 vCPUs, summing to 39 s.", "Our DFT code, HSE06 single point (8 atoms, 4×4×4 k-mesh): 39 s on 16 vCPUs (AMD EPYC).", "Our DFT code, r²SCAN DFPT Γ-point phonons, permittivity and Born charges with their ground state (8 atoms, 75 k-points, further k-points of its own for the field's response): 43 s on 16 vCPUs (AMD EPYC).", "pydefect, finite-size charge corrections, 14 runs: 2 to 3 s each on 4 vCPUs (AMD EPYC), summing to 30 s.", "Its runs, timed or not, include those on the perfect crystal, and any on an element, but not those behind its hull of competing phases."]}}